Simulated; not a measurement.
{"series": "Binding of F⁻, to give M(III) with 4 × fluoride, at a net charge of −1", "what_changes": "the element M", "about": "These values are gathered from the members' own records, and the series may have further members that aren't given here. A pair of members is compared in the methods that have both. The methods disagree on it if two put it in opposite orders, each by more than any stated margin, and it's otherwise too close to tell if one is within that margin. Signs are counted likewise. A percentage is null where the mean size is within the margin. Agreement between methods doesn't show that they're right.", "quantities": [{"quantity": "log₁₀ K of binding, with 12 outer waters", "methods_and_checks": ["Single points in def2-TZVPD and SMD water, with any CCSD(T) in a local approximation (DLPNO) and near its basis limit, on B3LYP-D4's structures and vibrations of the lowest forms that a learned potential proposed, at 25 °C. Any CCSD(T) has ωB97M-V's outer waters. All methods share their arrangements, which scatter by about 6 kJ/mol a solute, so small differences between members may be chance. Against 553 binding constants that were measured, or follow from measured constants, ωB97M-V's values with 12 outer waters were 2.5 powers of ten off on average (50% of their mean size), with a mean error of +1.8. The other methods' average misses were: PBE0-D3(BJ) 3.3, r²SCAN-D4 2.9, CCSD(T) 2.5 (on 131). Between like-charged cases that differ only in the ion or the ligand, the 2741 changes were off by 67% of their measured mean size, and 92% of the 1754 of a power of ten or more had the right sign. Within one oxidation state, the 2708 changes were off by 67% of their measured mean size, and 92% of the 1736 of a power of ten or more had the right sign. The check of ωB97M-V, whose marks were 2 powers of ten, 50% and 85%, was missed."], "members": [{"member": "B", "note": "[BF₃(H₂O)] + F⁻ ⇌ [BF₄]⁻ + H₂O.", "ωB97M-V": 4.1, "PBE0-D3(BJ)": 3.1, "r²SCAN-D4": 2.2, "CCSD(T)": 5.5}, {"member": "Al", "note": "[AlF₃(H₂O)₃] + F⁻ ⇌ [AlF₄(H₂O)₂]⁻ + H₂O.", "ωB97M-V": 3.3, "PBE0-D3(BJ)": 2.6, "r²SCAN-D4": 2.9, "CCSD(T)": 4.5}, {"member": "Sc", "note": "[ScF₃(H₂O)₃] + F⁻ ⇌ [ScF₄(H₂O)₂]⁻ + H₂O.", "ωB97M-V": 4.8, "PBE0-D3(BJ)": 4.8, "r²SCAN-D4": 4.3, "CCSD(T)": 6.2}, {"member": "Ti", "note": "[TiF₃(H₂O)₃] + F⁻ ⇌ [TiF₄(H₂O)₂]⁻ + H₂O.", "ωB97M-V": 3.3, "PBE0-D3(BJ)": 1.9, "r²SCAN-D4": 2.8}, {"member": "V", "note": "[VF₃(H₂O)₃] + F⁻ ⇌ [VF₄(H₂O)₂]⁻ + H₂O.", "ωB97M-V": 2.0, "PBE0-D3(BJ)": 1.5, "r²SCAN-D4": 1.2}, {"member": "Cr", "note": "[CrF₃(H₂O)₃] + F⁻ ⇌ [CrF₄(H₂O)₂]⁻ + H₂O. Its record lists a doubt.", "ωB97M-V": 1.8, "PBE0-D3(BJ)": 1.3, "r²SCAN-D4": 1.3}, {"member": "Mn", "note": "[MnF₃(H₂O)₃] + F⁻ ⇌ [MnF₄(H₂O)₂]⁻ + H₂O.", "ωB97M-V": 2.6, "PBE0-D3(BJ)": 1.5, "r²SCAN-D4": 2.3}, {"member": "Fe", "note": "[FeF₃(H₂O)₃] + F⁻ ⇌ [FeF₄(H₂O)₂]⁻ + H₂O.", "ωB97M-V": 2.2, "PBE0-D3(BJ)": 1.5, "r²SCAN-D4": 1.8}, {"member": "Co", "note": "[CoF₃(H₂O)₃] + F⁻ ⇌ [CoF₄(H₂O)₂]⁻ + H₂O.", "ωB97M-V": -2.0, "PBE0-D3(BJ)": -2.5, "r²SCAN-D4": -2.5, "CCSD(T)": -1.2}, {"member": "Ga", "note": "[GaF₃(H₂O)₃] + F⁻ ⇌ [GaF₄(H₂O)₂]⁻ + H₂O.", "ωB97M-V": 2.0, "PBE0-D3(BJ)": 1.9, "r²SCAN-D4": 1.2, "CCSD(T)": 3.1}, {"member": "Y", "note": "[YF₃(H₂O)₄] + F⁻ ⇌ [YF₄(H₂O)₃]⁻ + H₂O.", "ωB97M-V": 2.3, "PBE0-D3(BJ)": 1.4, "r²SCAN-D4": 2.2, "CCSD(T)": 3.1}, {"member": "Mo", "note": "[MoF₃(H₂O)₃] + F⁻ ⇌ [MoF₄(H₂O)₂]⁻ + H₂O.", "ωB97M-V": -1.3, "PBE0-D3(BJ)": -2.1, "r²SCAN-D4": -2.0}, {"member": "Ru", "note": "[RuF₃(H₂O)₃] + F⁻ ⇌ [RuF₄(H₂O)₂]⁻ + H₂O.", "ωB97M-V": -1.0, "PBE0-D3(BJ)": -1.3, "r²SCAN-D4": -1.7}, {"member": "In", "note": "[InF₃(H₂O)₃] + F⁻ ⇌ [InF₄(H₂O)₂]⁻ + H₂O.", "ωB97M-V": -1.4, "PBE0-D3(BJ)": -1.8, "r²SCAN-D4": -2.2}, {"member": "Sb", "note": "[SbF₃(H₂O)₂] + F⁻ ⇌ [SbF₄(H₂O)]⁻ + H₂O.", "ωB97M-V": 2.8, "PBE0-D3(BJ)": 1.8, "r²SCAN-D4": 2.3, "CCSD(T)": 3.7}, {"member": "La", "note": "[LaF₃(H₂O)₅] + F⁻ ⇌ [LaF₄(H₂O)₃]⁻ + 2 H₂O.", "ωB97M-V": -2.0, "PBE0-D3(BJ)": -1.0, "r²SCAN-D4": -2.0}, {"member": "Ce", "note": "[CeF₃(H₂O)₄] + F⁻ ⇌ [CeF₄(H₂O)₃]⁻ + H₂O.", "ωB97M-V": -0.4, "PBE0-D3(BJ)": -1.0, "r²SCAN-D4": -0.3}, {"member": "Bi", "note": "[BiF₃(H₂O)₄] + F⁻ ⇌ [BiF₄(H₂O)]⁻ + 3 H₂O.", "ωB97M-V": 1.2, "PBE0-D3(BJ)": 1.1, "r²SCAN-D4": 0.7}], "agreement": {"margin": 0.5, "all methods": {"on_each_member's_sign": {"agree": 17, "disagree": 0, "too_close_to_tell": 1}, "on_each_pair's_order": {"agree": 101, "disagree": 4, "too_close_to_tell": 48}}, "PBE0-D3(BJ) against ωB97M-V": {"on_each_member's_sign": {"agree": 17, "disagree": 0, "too_close_to_tell": 1}, "on_each_pair's_order": {"agree": 108, "disagree": 2, "too_close_to_tell": 43}, "mean_difference": -0.533, "mean_absolute_difference_as_percent_of_the_mean_size": 28.6, "mean_absolute_difference_in_changes_between_members_as_percent_of_their_mean_size": 23.3}, "r²SCAN-D4 against ωB97M-V": {"on_each_member's_sign": {"agree": 17, "disagree": 0, "too_close_to_tell": 1}, "on_each_pair's_order": {"agree": 117, "disagree": 2, "too_close_to_tell": 34}, "mean_difference": -0.544, "mean_absolute_difference_as_percent_of_the_mean_size": 24.7, "mean_absolute_difference_in_changes_between_members_as_percent_of_their_mean_size": 17.2}, "CCSD(T) against ωB97M-V": {"on_each_member's_sign": {"agree": 7, "disagree": 0}, "on_each_pair's_order": {"agree": 18, "disagree": 0, "too_close_to_tell": 3}, "mean_difference": 1.09, "mean_absolute_difference_as_percent_of_the_mean_size": 35.7, "mean_absolute_difference_in_changes_between_members_as_percent_of_their_mean_size": 12.9}}}, {"quantity": "log₁₀ K of binding, with no outer waters", "methods_and_checks": ["Single points in def2-TZVPD and SMD water, with any CCSD(T) in a local approximation (DLPNO) and near its basis limit, on B3LYP-D4's structures and vibrations of the lowest forms that a learned potential proposed, at 25 °C. Each species' form was chosen by ωB97M-V, allowing for outer waters, and so needn't be its lowest without them, or in another method. Against 553 binding constants that were measured, or follow from measured constants, ωB97M-V's values with no outer waters were 9.3 powers of ten off on average (185% of their mean size), with a mean error of +9.3. The other methods' average misses were: PBE0-D3(BJ) 10.0, r²SCAN-D4 10.1, LC-ωPBE-D3(BJ) 10.4, CCSD(T) 9.1 (on 188). Between like-charged cases that differ only in the ion or the ligand, the 2741 changes were off by 121% of their measured mean size, and 93% of the 1754 of a power of ten or more had the right sign. Within one oxidation state, the 2708 changes were off by 120% of their measured mean size, and 93% of the 1736 of a power of ten or more had the right sign. The check of ωB97M-V, whose marks were 2 powers of ten, 50% and 85%, was missed."], "members": [{"member": "B", "note": "[BF₃(H₂O)] + F⁻ ⇌ [BF₄]⁻ + H₂O.", "ωB97M-V": 24.6, "PBE0-D3(BJ)": 24.7, "r²SCAN-D4": 25.2, "LC-ωPBE-D3(BJ)": 24.0, "CCSD(T)": 26.0}, {"member": "Al", "note": "[AlF₃(H₂O)₃] + F⁻ ⇌ [AlF₄(H₂O)₂]⁻ + H₂O.", "ωB97M-V": 15.7, "PBE0-D3(BJ)": 15.6, "r²SCAN-D4": 16.4, "LC-ωPBE-D3(BJ)": 14.9, "CCSD(T)": 17.0}, {"member": "Sc", "note": "[ScF₃(H₂O)₃] + F⁻ ⇌ [ScF₄(H₂O)₂]⁻ + H₂O.", "ωB97M-V": 14.7, "PBE0-D3(BJ)": 14.6, "r²SCAN-D4": 15.6, "LC-ωPBE-D3(BJ)": 14.0, "CCSD(T)": 16.1}, {"member": "Ti", "note": "[TiF₃(H₂O)₃] + F⁻ ⇌ [TiF₄(H₂O)₂]⁻ + H₂O.", "ωB97M-V": 14.1, "PBE0-D3(BJ)": 14.0, "r²SCAN-D4": 14.8, "LC-ωPBE-D3(BJ)": 13.4}, {"member": "V", "note": "[VF₃(H₂O)₃] + F⁻ ⇌ [VF₄(H₂O)₂]⁻ + H₂O.", "ωB97M-V": 13.6, "PBE0-D3(BJ)": 13.3, "r²SCAN-D4": 13.7, "LC-ωPBE-D3(BJ)": 12.5}, {"member": "Cr", "note": "[CrF₃(H₂O)₃] + F⁻ ⇌ [CrF₄(H₂O)₂]⁻ + H₂O. Its record lists a doubt.", "ωB97M-V": 15.4, "PBE0-D3(BJ)": 15.2, "r²SCAN-D4": 16.3, "LC-ωPBE-D3(BJ)": 14.6}, {"member": "Mn", "note": "[MnF₃(H₂O)₃] + F⁻ ⇌ [MnF₄(H₂O)₂]⁻ + H₂O.", "ωB97M-V": 15.0, "PBE0-D3(BJ)": 15.0, "r²SCAN-D4": 16.0, "LC-ωPBE-D3(BJ)": 14.5}, {"member": "Fe", "note": "[FeF₃(H₂O)₃] + F⁻ ⇌ [FeF₄(H₂O)₂]⁻ + H₂O.", "ωB97M-V": 15.8, "PBE0-D3(BJ)": 15.6, "r²SCAN-D4": 16.5, "LC-ωPBE-D3(BJ)": 15.0}, {"member": "Co", "note": "[CoF₃(H₂O)₃] + F⁻ ⇌ [CoF₄(H₂O)₂]⁻ + H₂O.", "ωB97M-V": 12.7, "PBE0-D3(BJ)": 12.5, "r²SCAN-D4": 13.4, "LC-ωPBE-D3(BJ)": 11.7, "CCSD(T)": 13.5}, {"member": "Ga", "note": "[GaF₃(H₂O)₃] + F⁻ ⇌ [GaF₄(H₂O)₂]⁻ + H₂O.", "ωB97M-V": 14.6, "PBE0-D3(BJ)": 14.5, "r²SCAN-D4": 15.3, "LC-ωPBE-D3(BJ)": 13.9, "CCSD(T)": 15.7}, {"member": "Y", "note": "[YF₃(H₂O)₄] + F⁻ ⇌ [YF₄(H₂O)₃]⁻ + H₂O.", "ωB97M-V": 11.1, "PBE0-D3(BJ)": 11.3, "r²SCAN-D4": 12.3, "LC-ωPBE-D3(BJ)": 10.4, "CCSD(T)": 11.8}, {"member": "Mo", "note": "[MoF₃(H₂O)₃] + F⁻ ⇌ [MoF₄(H₂O)₂]⁻ + H₂O.", "ωB97M-V": 13.5, "PBE0-D3(BJ)": 13.1, "r²SCAN-D4": 14.3, "LC-ωPBE-D3(BJ)": 12.7}, {"member": "Ru", "note": "[RuF₃(H₂O)₃] + F⁻ ⇌ [RuF₄(H₂O)₂]⁻ + H₂O.", "ωB97M-V": 12.6, "PBE0-D3(BJ)": 12.3, "r²SCAN-D4": 13.6, "LC-ωPBE-D3(BJ)": 11.8}, {"member": "In", "note": "[InF₃(H₂O)₄] + F⁻ ⇌ [InF₄(H₂O)₂]⁻ + 2 H₂O.", "ωB97M-V": 17.3, "PBE0-D3(BJ)": 18.2, "r²SCAN-D4": 17.6, "LC-ωPBE-D3(BJ)": 18.3, "CCSD(T)": 19.3}, {"member": "Sb", "note": "[SbF₃(H₂O)₂] + F⁻ ⇌ [SbF₄(H₂O)]⁻ + H₂O.", "ωB97M-V": 13.3, "PBE0-D3(BJ)": 13.4, "r²SCAN-D4": 14.5, "LC-ωPBE-D3(BJ)": 12.9, "CCSD(T)": 14.2}, {"member": "La", "note": "[LaF₃(H₂O)₅] + F⁻ ⇌ [LaF₄(H₂O)₃]⁻ + 2 H₂O.", "ωB97M-V": 11.2, "PBE0-D3(BJ)": 12.2, "r²SCAN-D4": 12.2, "LC-ωPBE-D3(BJ)": 11.5}, {"member": "Ce", "note": "[CeF₃(H₂O)₄] + F⁻ ⇌ [CeF₄(H₂O)₃]⁻ + H₂O.", "ωB97M-V": 9.9, "PBE0-D3(BJ)": 10.3, "r²SCAN-D4": 11.4, "LC-ωPBE-D3(BJ)": 9.3}, {"member": "Bi", "note": "[BiF₃(H₂O)₂] + F⁻ ⇌ [BiF₄(H₂O)]⁻ + H₂O.", "ωB97M-V": 12.2, "PBE0-D3(BJ)": 12.2, "r²SCAN-D4": 13.3, "LC-ωPBE-D3(BJ)": 11.7, "CCSD(T)": 12.9}], "agreement": {"margin": 0.5, "all methods": {"on_each_member's_sign": {"agree": 18, "disagree": 0}, "on_each_pair's_order": {"agree": 127, "disagree": 0, "too_close_to_tell": 26}}, "PBE0-D3(BJ) against ωB97M-V": {"on_each_member's_sign": {"agree": 18, "disagree": 0}, "on_each_pair's_order": {"agree": 134, "disagree": 0, "too_close_to_tell": 19}, "mean_difference": 0.0389, "mean_absolute_difference_as_percent_of_the_mean_size": 1.8, "mean_absolute_difference_in_changes_between_members_as_percent_of_their_mean_size": 12.3}, "r²SCAN-D4 against ωB97M-V": {"on_each_member's_sign": {"agree": 18, "disagree": 0}, "on_each_pair's_order": {"agree": 130, "disagree": 0, "too_close_to_tell": 23}, "mean_difference": 0.839, "mean_absolute_difference_as_percent_of_the_mean_size": 5.9, "mean_absolute_difference_in_changes_between_members_as_percent_of_their_mean_size": 11.5}, "LC-ωPBE-D3(BJ) against ωB97M-V": {"on_each_member's_sign": {"agree": 18, "disagree": 0}, "on_each_pair's_order": {"agree": 131, "disagree": 0, "too_close_to_tell": 22}, "mean_difference": -0.567, "mean_absolute_difference_as_percent_of_the_mean_size": 5.0, "mean_absolute_difference_in_changes_between_members_as_percent_of_their_mean_size": 13.9}, "CCSD(T) against ωB97M-V": {"on_each_member's_sign": {"agree": 9, "disagree": 0}, "on_each_pair's_order": {"agree": 34, "disagree": 0, "too_close_to_tell": 2}, "mean_difference": 1.14, "mean_absolute_difference_as_percent_of_the_mean_size": 7.6, "mean_absolute_difference_in_changes_between_members_as_percent_of_their_mean_size": 11.6}}}, {"quantity": "the product's shortest bond from the centre to that ligand, in Å", "methods_and_checks": ["B3LYP-D4 in C-PCM water, with no outer waters. Each species' form was chosen by ωB97M-V, allowing for outer waters, and so needn't be its lowest without them, or in another method."], "members": [{"member": "B", "note": "In [BF₄]⁻.", "B3LYP-D4": 1.411}, {"member": "Al", "note": "In [AlF₄(H₂O)₂]⁻.", "B3LYP-D4": 1.774}, {"member": "Sc", "note": "In [ScF₄(H₂O)₂]⁻.", "B3LYP-D4": 1.96}, {"member": "Ti", "note": "In [TiF₄(H₂O)₂]⁻.", "B3LYP-D4": 1.896}, {"member": "V", "note": "In [VF₄(H₂O)₂]⁻.", "B3LYP-D4": 1.896}, {"member": "Cr", "note": "In [CrF₄(H₂O)₂]⁻.", "B3LYP-D4": 1.878}, {"member": "Mn", "note": "In [MnF₄(H₂O)₂]⁻.", "B3LYP-D4": 1.856}, {"member": "Fe", "note": "In [FeF₄(H₂O)₂]⁻.", "B3LYP-D4": 1.892}, {"member": "Co", "note": "In [CoF₄(H₂O)₂]⁻.", "B3LYP-D4": 1.837}, {"member": "Ga", "note": "In [GaF₄(H₂O)₂]⁻.", "B3LYP-D4": 1.872}, {"member": "Y", "note": "In [YF₄(H₂O)₃]⁻.", "B3LYP-D4": 2.139}, {"member": "Mo", "note": "In [MoF₄(H₂O)₂]⁻.", "B3LYP-D4": 2.022}, {"member": "Ru", "note": "In [RuF₄(H₂O)₂]⁻.", "B3LYP-D4": 1.989}, {"member": "In", "note": "In [InF₄(H₂O)₂]⁻.", "B3LYP-D4": 2.068}, {"member": "Sb", "note": "In [SbF₄(H₂O)]⁻.", "B3LYP-D4": 1.998}, {"member": "La", "note": "In [LaF₄(H₂O)₃]⁻.", "B3LYP-D4": 2.314}, {"member": "Ce", "note": "In [CeF₄(H₂O)₃]⁻.", "B3LYP-D4": 2.248}, {"member": "Bi", "note": "In [BiF₄(H₂O)]⁻.", "B3LYP-D4": 2.12}]}]}